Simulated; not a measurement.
{"reaction": "AuMe3(PF3) → AuMe3 + PF3", "what": "Loss of PF3 from trimethyl(trifluorophosphine)gold as a neutral molecule, in the gas", "ligands": {"Me": "methyl", "PF3": "trifluorophosphine"}, "about": "Each species is calculated as one uncharged molecule in vacuum, in its lowest form found, whatever its form in a real solid, liquid or vapour. Molecules are chosen to fill series, and some have never been made.", "series": ["Loss of L from AuMe3L as a neutral molecule, in the gas"], "method": {"program": "The DFT code, in Gaussian basis sets, with all electrons and scalar relativity (X2C).", "structures": "Shapes, conformers and spins were searched with the learned potential OrbMol-v2. The lowest few of each spin were then relaxed in PBE0-D3(BJ), which also gave the harmonic vibrations. That used x2c-TZVPPall on C and H, and the energies' basis on other atoms.", "energies": "Single points on those structures, each with a search for lower electronic states, in x2c-TZVPPall (quadruple zeta from K on) with added diffuse functions, and with no counterpoise correction. Open shells are unrestricted, and so is a singlet where that lowers it. Each species has the spin that is lowest in ωB97M-V, which is the main method. ωB97M(2) is a double hybrid. Its second-order term can fail badly for a partly filled d shell, above all in the first row.", "CCSD(T)": "On restricted Hartree–Fock orbitals, in x2c-TZVPPall, plus MP2's change on going to x2c-QZVPPall with added diffuse functions. Hf to Hg instead have cc-pwCVTZ-PP and cc-pwCVQZ-PP, with core potentials. The valence is correlated, with any shells just under it, and the rest is frozen. It isn't extrapolated to a complete basis.", "thermal_terms": "An ideal gas at 1 bar, of rigid rotors with PBE0-D3(BJ)'s unscaled harmonic vibrations. The entropy of modes under about 100 cm⁻¹ is damped by Grimme's formula. Only one conformer counts, so entropies and free energies of floppy molecules are rough. All the methods share these terms, and the spin–orbit shift.", "charges_and_bond_orders": "Intrinsic charges and spin populations come from the DFT code's own form of intrinsic atomic orbitals, and bond orders are Wiberg–Mayer indices in similar orbitals.", "spin_orbit_coupling": "Its shift is that of self-consistent two-component PBE0, in a triple-zeta basis with spin–orbit core potentials on heavy atoms. A light degenerate radical has its first-order lowering instead, and a free F, Cl or Br atom has its hydride's shift plus that lowering (an atom's from the DFT code's built-in PBE atom)."}, "check_against_measurements": "On 25 measured binding enthalpies of neutral ligands (mostly CO on transition metals, and amines and ethers on group 13), ωB97M-V is off by a mean of 13 kJ/mol (12%), and misses the marks that were set beforehand. Its changes between like molecules are 52% off, and 23 of the 27 clear ones have the right sign. The other methods' mean errors are PBE0-D3(BJ) 14% (a miss), r²SCAN-D4 17% (a miss), ωB97M(2) 27% (a miss), CCSD(T) 9.9% on 18. CCSD(T)'s leaves out 2 cases with a free Cu atom or opposed spins, withheld by a rule made after this check showed that such values can be far off.", "check_of_the_search": "Of 139 random reactions that were searched again, with 2.5 times the effort and other random starts, 0 of 263 species and 2 of 32 saddles came out over 4 kJ/mol lower. The largest fall in a barrier was 41 kJ/mol (13%). The reaction enthalpies moved by a mean of 0.1 kJ/mol (0.04%). That leaves out 1 whose repeat hadn't ended.", "products_less_reactants": {"enthalpy_at_298_K_kJ_per_mol": {"ωB97M-V": 107.5, "PBE0-D3(BJ)": 115.6, "r²SCAN-D4": 121.1, "ωB97M(2)": 114.2, "CCSD(T)": 106.2}, "agreement": "The 5 values agree on its sign. They span 15 kJ/mol, or 14% of ωB97M-V's.", "its_parts_kJ_per_mol": {"ωB97M-V electronic energy": 117.6, "spin–orbit shift": -0.4, "PBE0-D3(BJ) zero-point energy": -10.4, "heating to 298 K": 0.7}, "PBE0-D3(BJ)_entropy_at_298_K_J_per_mol_K": 174, "ωB97M-V_Gibbs_energy_at_1_bar_kJ_per_mol": {"298 K": 56, "500 K": 19, "700 K": -16}, "D3(BJ)_dispersion's_part_of_PBE0's_value_kJ_per_mol": 14.8}, "the_broken_bond_in_PBE0-D3(BJ)": {"ligand": "PF3", "distances_Å": {"Au–P": 2.263}, "bond_order": 0.45, "relaxed_force_constant_N_per_m": 168, "ligand's_intrinsic_charge_e": 0.16, "ligand's_Bader_charge_e": 0.21, "electronic_energy_to_part_the_unrelaxed_fragments_kJ_per_mol": 142, "their_relaxation_afterwards_kJ_per_mol": {"the rest": -13, "the ligand": -4}}, "ceilings_on_the_rate": {"method": "A rough ceiling, as no path was searched: the equilibrium constant, times the rate at which the two products would rejoin if every collision of hard spheres 5 Å across did so, and at most kT/h. A barrier to rejoining, a change of spin or the need to line up makes the real rate lower, perhaps by powers of ten. It's the forward rate alone, in the high-pressure limit, so a small molecule at a reactor's pressure can be far slower, and a surface far faster. The rates aren't checked against measurements, and an error of 10 kJ/mol changes one 8-fold at 300 °C. The methods share their entropies, whose error can be tenfold too, and isn't in the spread.", "200 °C": {"log10_of_the_rate_per_s": {"ωB97M-V": 7.0, "PBE0-D3(BJ)": 6.1, "r²SCAN-D4": 5.5, "ωB97M(2)": 6.3, "CCSD(T)": 7.2}, "spread_across_methods_in_powers_of_ten": 1.6, "in_ωB97M-V": {"set_by": "the products' parting", "ΔH_kJ_per_mol": 106, "log10_of_the_prefactor_of_exp(−ΔH/RT)_per_s": 18.7}}, "300 °C": {"log10_of_the_rate_per_s": {"ωB97M-V": 9.1, "PBE0-D3(BJ)": 8.3, "r²SCAN-D4": 7.8, "ωB97M(2)": 8.5, "CCSD(T)": 9.2}, "spread_across_methods_in_powers_of_ten": 1.4, "in_ωB97M-V": {"set_by": "the products' parting", "ΔH_kJ_per_mol": 104, "log10_of_the_prefactor_of_exp(−ΔH/RT)_per_s": 18.6}}, "400 °C": {"log10_of_the_rate_per_s": {"ωB97M-V": 10.5, "PBE0-D3(BJ)": 9.9, "r²SCAN-D4": 9.4, "ωB97M(2)": 10.0, "CCSD(T)": 10.6}, "spread_across_methods_in_powers_of_ten": 1.2, "in_ωB97M-V": {"set_by": "the products' parting", "ΔH_kJ_per_mol": 103, "log10_of_the_prefactor_of_exp(−ΔH/RT)_per_s": 18.5}}}, "species": [{"species": "AuMe3(PF3)", "name": "trimethyl(trifluorophosphine)gold", "formula": "C3H9AuF3P", "spin": "singlet", "spins_tried": ["singlet", "triplet"], "starts_relaxed": {"by the learned potential": 38, "by DFT, until clearly higher": 3}, "in_PBE0-D3(BJ)": {"bonds_to_the_centre": [{"ligand": "Me", "count": 1, "distances_Å": {"Au–C": 2.109}, "bond_order": 0.5, "relaxed_force_constant_N_per_m": 208, "ligand's_intrinsic_charge_e": -0.4}, {"ligand": "Me", "count": 1, "distances_Å": {"Au–C": 2.054}, "bond_order": 0.6, "relaxed_force_constant_N_per_m": 250, "ligand's_intrinsic_charge_e": -0.26}, {"ligand": "Me", "count": 1, "distances_Å": {"Au–C": 2.128}, "bond_order": 0.47, "relaxed_force_constant_N_per_m": 194, "ligand's_intrinsic_charge_e": -0.41}, {"ligand": "PF3", "count": 1, "distances_Å": {"Au–P": 2.263}, "bond_order": 0.45, "relaxed_force_constant_N_per_m": 168, "ligand's_intrinsic_charge_e": 0.16}], "angles_degrees": {"C–Au–C": [87, 88, 175], "C–Au–P": [88, 97, 176]}, "centre's_charge_e": {"intrinsic": 0.92, "Bader": 0.34}, "dipole_moment_D": 0.93, "highest_filled_level_eV": -6.89, "orbital_gap_eV": 5.63, "zero_point_energy_kJ_per_mol": 315.1, "entropy_at_298_K_J_per_mol_K": 473, "strongest_harmonic_infrared_bands_[cm⁻¹,km/mol]": [[508, 98], [908, 391], [926, 326], [3047, 63], [3149, 47]], "atoms_Å": "Au 0.000 0.000 0.000; C -0.199 -1.705 -1.225; H -1.166 -1.654 -1.728; H -0.190 -2.594 -0.593; H 0.580 -1.806 -1.981; C -1.509 -0.778 1.155; H -2.175 0.027 1.463; H -1.044 -1.212 2.042; H -2.059 -1.547 0.618; C 0.046 1.660 1.330; H 1.019 2.143 1.434; H -0.269 1.319 2.316; H -0.668 2.407 0.976; F 2.209 0.363 -2.496; P 1.677 0.968 -1.169; F 1.442 2.423 -1.647; F 3.025 1.148 -0.427"}}, {"species": "AuMe3", "name": "trimethylgold", "formula": "C3H9Au", "spin": "singlet", "spins_tried": ["singlet", "triplet"], "starts_relaxed": {"by the learned potential": 22, "by DFT, until clearly higher": 2}, "in_PBE0-D3(BJ)": {"bonds_to_the_centre": [{"ligand": "Me", "count": 2, "distances_Å": {"Au–C": 2.084}, "bond_order": 0.49, "relaxed_force_constant_N_per_m": 219, "ligand's_intrinsic_charge_e": -0.46}, {"ligand": "Me", "count": 1, "distances_Å": {"Au–C": 2.013}, "bond_order": 0.89, "relaxed_force_constant_N_per_m": 255, "ligand's_intrinsic_charge_e": 0.02}], "angles_degrees": {"C–Au–C": [90, 94, 176]}, "centre's_charge_e": {"intrinsic": 0.9, "Bader": 0.42}, "dipole_moment_D": 0.74, "highest_filled_level_eV": -6.49, "orbital_gap_eV": 3.96, "zero_point_energy_kJ_per_mol": 282.2, "entropy_at_298_K_J_per_mol_K": 374, "strongest_harmonic_infrared_bands_[cm⁻¹,km/mol]": [[505, 136], [3008, 46], [3087, 36], [3092, 36], [3118, 40]], "atoms_Å": "Au 0.000 0.000 0.000; C -0.907 1.196 1.446; H -0.396 1.160 2.411; H -0.978 2.241 1.136; H -1.928 0.822 1.597; C 1.737 0.982 0.265; H 1.510 2.037 0.142; H 2.047 0.755 1.282; H 2.440 0.614 -0.476; C 0.785 -1.257 -1.460; H 1.640 -1.835 -1.098; H 1.098 -0.709 -2.353; H 0.007 -1.970 -1.762"}}, {"species": "PF3", "name": "phosphorus trifluoride", "formula": "F3P", "smiles": "FP(F)F", "spin": "singlet"}], "run_times": ["search over shapes, conformers and spins, with the learned potential OrbMol-v2, 3 runs (4 to 17 atoms): 13 to 180 s each on 4 vCPUs (AMD EPYC).", "PBE0-D3(BJ) relaxations and vibrations, in the DFT code, 2 runs (13 to 17 atoms): 143 to 560 s each on 8 vCPUs (AMD EPYC).", "single points in four functionals, with PBE0's charges and bond orders, in the DFT code, 2 runs (13 to 17 atoms): 111 to 246 s each on 8 vCPUs (AMD EPYC).", "PBE0-D3(BJ) relaxations and vibrations, in the DFT code (4 atoms): 23 s on 4 vCPUs (AMD EPYC).", "single points in four functionals, with PBE0's charges and bond orders, in the DFT code (4 atoms): 13 s on 4 vCPUs (AMD EPYC).", "PBE0 single points without and with spin–orbit coupling, in the DFT code (17 atoms): 18 s on 8 vCPUs (AMD EPYC).", "CCSD(T) in a triple-zeta basis, and MP2 in a quadruple-zeta one, in the DFT code (17 atoms): 517 s on 32 vCPUs (AMD EPYC).", "PBE0 single points without and with spin–orbit coupling, in the DFT code, 2 runs (4 to 13 atoms): 4 to 10 s each on 4 vCPUs (AMD EPYC).", "CCSD(T) in a triple-zeta basis, and MP2 in a quadruple-zeta one, in the DFT code (13 atoms): 94 s on 16 vCPUs (AMD EPYC).", "CCSD(T) in a triple-zeta basis, and MP2 in a quadruple-zeta one, in the DFT code (4 atoms): 8 s on 4 vCPUs (AMD EPYC).", "PBE0-D3(BJ) single points of the two unrelaxed fragments, in the DFT code (13 atoms): 14 s on 4 vCPUs (AMD EPYC)."]}